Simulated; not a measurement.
{"property": "binding of a point defect to a dislocation", "host": "GaAs", "host_structure": "zinc-blende", "dislocation": "perfect 60° dislocation", "burgers_vector": "1/2⟨110⟩, 4.01 Å long", "line": "⟨110⟩", "glide_plane": "{111}", "core": "As core", "form": "glide set, with a 5/7 ring and a single period (rings as seen along the line)", "defect": "C in place of As", "series": ["Substitutes for As, and its vacancy, at the perfect 60° dislocation (As core) in GaAs, by defect", "C in place of As at the dislocations of GaAs, by dislocation"], "definition": "The defect's energy in the perfect crystal less that at its best place found at the core, each over the same cell without it, so that a positive value means attraction. The defect is defined by the atoms added and removed, and may take any shape. The main value has the Fermi level at the middle of each method's own gap, and on each side the charge that HSE06 makes stable there, among those found. The cores' own bands keep their filling.", "cell": "A periodic cell of 576 atoms, 16.0 Å long along the line, has two straight dislocations of opposite sign. Each lies 20 Å from the nearest other, and the cell was strained to cancel its mean stress, except along the line. They were begun undissociated, and the cell is too small for widely split partials. The two cores are chemically unlike, and can carry opposite charges, which shifts each one's electrostatic potential. One dislocation takes the defect.", "method": "Plane-wave PAW DFT in our DFT code, at 0 K, with no vibrations or spin–orbit coupling. Every run has a cutoff of 330 eV (the middle of its fade, and below the program's default for many elements), with our DFT code's larger frozen core for As, and Gaussian smearing of 0.01 eV. r²SCAN relaxed the structures, at its own lattice. The values in HSE06 and a dielectric-dependent r²SCAN hybrid (8.6% exact exchange, which is 1/ε∞ in r²SCAN) are single points on those. Each supercell's energy follows our DFT code's search for lower electronic states, magnetic ones included. The reference is a perfect supercell of 576 atoms with the same length along the line. Forces are under 0.02 eV/Å, at the k-point (¼, ¼, ¼). Charged cells have Kumagai and Oba's correction, with r²SCAN's static permittivity (a mean of 13.7), and the two cells are aligned by the potential at the atoms farthest from the cores. A charge counts only where our own test finds its carriers bound to the defect, and not spread through the cell or along a core. A carrier that only a hybrid's own relaxation would trap is missed.", "search": "At the core the learned potential PET-MAD made 57 relaxations, from unlike sites and from random leaps. At each charge of the main search another learned potential relaxed 37 starts. DFT relaxed 29 structures: the lowest of those and some sites picked for their strain or bonding, and at other charges its own lowest and some with a bond opened, and some in or beside the form in which the clean core traps a pair of carriers. The perfect crystal was searched likewise, with 3 in DFT.", "known_errors": "This kind of calculation missed its small check against measurements. In Si, r²SCAN binds neutral O 44% and neutral B 90% more strongly than measured, and neutral Au 53% more weakly, though measurements average over sites. A weaker check of sites, mostly against images of nitride alloys, passed with 9 of 10: in eight cases in GaN, AlN and diamond (four from one experiment) r²SCAN puts the solute on the observed side of the core, as its size alone would, and in GaN it picks the dislocation that gathers more Al, but not the one that gathers more Mg. Binding energies in other hosts, and the charge levels, are unchecked. In 15 repeats, a cell with 1.8 times the atoms changed r²SCAN's binding by 0.025 eV (3%) on average, and by up to 0.08 eV (20%) for a charged dopant in GaAs. In 5, a longer line changed it by 0.016 eV (1%) on average. In 29 random cases, two searches from different seeds, one twice as wide and neither with exchanges of atoms, gave main values within 0.05 eV in 25. For a vacancy and an interstitial in SiC they differed by 0.6 and 0.7 eV (19 and 66%). In 6 cases the energy at some charge differed by over 0.1 eV, so the other charges and the levels are less sure. On 67 bindings in 14 semiconductors, r²SCAN in VASP differed by 0.024 eV (2%) on average, and at most by 0.18 eV (43%), for Cu in InP. That leaves out five in which VASP ended in another spin state, and those in which it gave no value. In 58 tests of r²SCAN, PBEsol and RPBE on small cells, these settings gave forces within 0.5% of those at 600 eV with the default cores.", "doubts": ["A charged defect's binding here includes the electrostatic potential of a charged line, which depends on the distance to the other core, and in a real crystal on its screening."], "charge": {"at_the_core": -1, "in_the_perfect_crystal": -1}, "binding_energy_eV": {"r²SCAN": 0.59, "HSE06": 0.58, "dielectric-dependent r²SCAN hybrid": 0.62}, "agreement": "All find attraction. They span 0.04 eV, or 7% of their mean size.", "by_charge": {"+3": {"r²SCAN at the core": "leaves holes in a band", "r²SCAN in the perfect crystal": "not calculated"}, "+1": {"r²SCAN at the core": "4 Ga at 1.98–2.03 Å, 0.0 μB", "r²SCAN in the perfect crystal": "leaves holes in a band"}, "0": {"r²SCAN at the core": "4 Ga at 1.99–2.02 Å, 1.0 μB", "r²SCAN in the perfect crystal": "leaves holes in a band"}, "−1": {"r²SCAN at the core": "4 Ga at 1.98–2.02 Å, 0.0 μB", "r²SCAN in the perfect crystal": "4 Ga at 2.04 Å, 0.0 μB", "binding_eV": {"r²SCAN": 0.59, "HSE06": 0.58}}}, "charge_levels": {"about": "Transitions between the charges that count, in eV above the perfect crystal's valence edge, so with no shallow, hydrogen-like ones. HSE06 has only the charges that r²SCAN makes stable, or nearly so, in or near its gap, at the core or in the crystal. The core's are given only within the window in which the clean core stays neutral, as judged by the clean array's bands and by opening or forming a bond to trap two carriers, with like trials of one. Here it's narrowed by a deeper trap, which separate runs found by relaxing a guest's charged form without the guest.", "r²SCAN": {"crystal's_gap": 0.96, "in_the_perfect_crystal": "none found", "window": [0.16, 0.72], "at_the_core": {"+1/−1": 0.41}, "binding_eV_with_the_Fermi_level_at_the_window's_ends": [1.08, 0.59]}, "HSE06": {"crystal's_gap": 1.36, "in_the_perfect_crystal": "none found", "window": [0.39, 1.08], "at_the_core": {"+1/−1": 0.65}, "binding_eV_with_the_Fermi_level_at_the_window's_ends": [1.11, 0.58]}}, "by_place": {"about": "r²SCAN's binding at each unlike place that it relaxed, with the charge −1 there and in the perfect crystal. ", "columns": ["x from the core's middle (Å)", "y", "the clean site's volume (% over the crystal's)", "nearest atoms", "binding (eV)"], "rows": [[-1.1, -3.6, -7.4, "4 Ga at 1.98–2.02 Å", 0.59], [-4.4, -3.5, -5.2, "4 Ga at 2.00–2.02 Å", 0.5], [10.1, 9.8, 0.2, "4 Ga at 2.04–2.05 Å", 0.03, "between the dislocations"], [-1.6, -0.5, -3.2, "3 Ga + 1 As at 2.02–2.06 Å", 0.01], [-1.6, -0.4, -3.2, "3 Ga + 1 As at 1.99–2.06 Å", -0.3], [0.6, -0.6, 8.7, "1 As + 2 Ga at 1.90–1.95 Å", -0.6], [-1.8, 3.1, 9.4, "4 Ga at 2.06–2.15 Å", -0.66]]}, "structures_in_r²SCAN": {"about": "Of the main states. Atoms are given in Å from the guest, with z along the line, and at the core y normal to {111}. The crystal's nearest neighbours are 2.45 Å apart. A Löwdin charge depends on its basis, and suits only a comparison of the two places.", "clean_core": {"period_ang": 4.01, "in_8.02_ang_of_line": {"rings_of_3_4_5_or_7_atoms": {"5": 2, "7": 6}, "atoms_without_their_four_usual_neighbours": {"As bonded to 1 As and 2 Ga": 2, "As bonded to 1 As and 3 Ga": 2}}, "shortest_and_longest_bonds_ang": {"Ga–As": [2.38, 2.63], "As–As": [2.46, 2.46]}, "least_and_greatest_bond_angle_deg": [83, 137]}, "at_the_core": {"ang_from_the_core's_middle": 3.8, "side": "the extra half-plane's (compressed)", "clean_site's_Voronoi_volume_percent_over_the_crystal's": -7.4, "clean_site's_neighbours": {"Ga": 4}, "electron's_potential_energy_at_the_clean_site_over_the_far_atoms'_eV": 0.36, "nearest_atoms": "4 Ga at 1.98–2.02 Å", "ang_off_its_site": 0.06, "host_atoms_that_moved_over_0.3_bonds": 0, "Lowdin_charge_e": -0.78, "moment_added_to_the_cell_muB": 0.0, "charge_correction_eV": 0.04, "atoms": ["C 0.00 0.00 0.00", "Ga 0.00 -1.98 -0.05", "Ga -0.91 0.72 -1.61", "Ga 1.83 0.79 -0.19", "Ga -0.83 0.68 1.72", "As -0.47 3.16 -1.57", "As 3.20 0.10 1.69", "As 1.62 3.25 -0.30", "As -3.27 0.17 -1.81", "As 1.08 -3.08 1.85", "As -2.24 -3.01 0.03", "As -3.21 0.19 2.11", "As 1.09 -3.07 -2.04", "As -0.05 -0.01 -3.87", "As 3.19 0.13 -2.22", "As -0.43 3.12 2.35", "As -0.05 -0.01 3.94", "Ga 2.14 0.92 3.74"]}, "in_the_perfect_crystal": {"nearest_atoms": "4 Ga at 2.04 Å", "ang_off_its_site": 0.0, "host_atoms_that_moved_over_0.3_bonds": 0, "Lowdin_charge_e": -0.75, "moment_added_to_the_cell_muB": 0.0, "charge_correction_eV": 0.04, "atoms": ["C 0.00 0.00 0.00", "Ga 1.92 0.68 0.00", "Ga 0.00 -2.04 0.00", "Ga -0.96 0.68 1.67", "Ga -0.96 0.68 -1.67", "As 1.12 -3.19 1.94", "As 1.12 -3.19 -1.95", "As -2.24 -3.19 0.00", "As 3.38 0.01 1.94", "As -3.37 0.01 1.96", "As -1.13 3.18 1.96", "As 3.38 0.01 -1.94", "As 2.26 3.18 0.00", "As -3.37 0.01 -1.96", "As -1.13 3.18 -1.96", "As -0.01 0.01 3.91", "As -0.01 0.01 -3.92"]}}, "run_times": ["r²SCAN relaxation of the host alone in the dipole's cell, with a search for lower electronic states, in our DFT code (576 atoms): 45 s on one H200.", "a search of a defect's sites and shapes, with the learned potential PET-MAD, 2 runs (576 atoms): 131 to 281 s each on 16 vCPUs (AMD EPYC).", "r²SCAN relaxation of the defect in the dipole's cell, with a search for lower electronic states, in our DFT code, 29 runs (576 atoms): 45 to 126 s each on one H100.", "relaxations with a learned potential, and not DFT, 7 runs (576 atoms): 4 to 15 s each on one shared H100.", "r²SCAN relaxation of the host after the guest has left, in the dipole's cell, with a search for lower electronic states, in our DFT code, 4 runs (576 atoms): 51 to 67 s each on one H100.", "HSE06 single point of the defect in the dipole's cell, with a search for lower electronic states, in our DFT code, 2 runs (576 atoms): 97 to 101 s each on one H100.", "HSE06 single point of the host alone in the dipole's cell, with a search for lower electronic states, in our DFT code (576 atoms): 92 s on one H200.", "r²SCAN relaxation of carriers that the clean core traps, in the dipole's cell, with a search for lower electronic states, in our DFT code (576 atoms): 54 s on one H200.", "r²SCAN relaxation of carriers that the clean core traps, in the dipole's cell, with a search for lower electronic states, in our DFT code, 7 runs (576 atoms): 51 to 119 s each on one H100.", "dielectric-dependent r²SCAN hybrid single point of the defect in the dipole's cell, with a search for lower electronic states, in our DFT code (576 atoms): 126 s on one H100.", "dielectric-dependent r²SCAN hybrid single point of the host alone in the dipole's cell, with a search for lower electronic states, in our DFT code (576 atoms): 111 s on one H200.", "r²SCAN relaxation of the host alone in the perfect supercell, with a search for lower electronic states, in our DFT code (576 atoms): 41 s on one H100.", "r²SCAN relaxation of the defect in the perfect supercell, with a search for lower electronic states, in our DFT code, 3 runs (576 atoms): 49 to 56 s each on one H200.", "HSE06 single point of the defect in the perfect supercell, with a search for lower electronic states, in our DFT code (576 atoms): 93 s on one H200.", "HSE06 single point of the host alone in the perfect supercell, with a search for lower electronic states, in our DFT code (576 atoms): 87 s on one H200.", "dielectric-dependent r²SCAN hybrid single point of the defect in the perfect supercell, with a search for lower electronic states, in our DFT code (576 atoms): 117 s on one H200.", "dielectric-dependent r²SCAN hybrid single point of the host alone in the perfect supercell, with a search for lower electronic states, in our DFT code (576 atoms): 114 s on one H200."]}